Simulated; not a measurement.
{"formula": "La3Ni", "space_group": "P2_1/m", "property": "plasma frequency and Fermi velocity", "method": {"name": "r²SCAN", "program": "The DFT code and BoltzTraP2 26.3.1", "known_error": "In our tests on 28 metals, its plasma frequencies missed the measured ones by 13% in the median and were mostly too high, most of all in the magnets Fe and FeSn, at 1.7 and 2.6 times the measured."}, "notes": ["BoltzTraP2 interpolated the bands from 4607 irreducible k-points. The sums over the Fermi surface are at 300 K, without spin–orbit coupling. The plasma frequency is Drude's, unscreened. All electrons are taken to have one mean free path λ, which isn't calculated. Correlations that make electrons heavier are left out.", "These are the figures of the magnetic order that is given, and can change much with that order."], "caution": "The crystal's structure or ground state is in some doubt; see the notes after the results.", "structure": {"cell": {"a": 7.411, "b": 3.845, "c": 8.91, "beta": 102.04}, "sites": [["La", "2e", 0.079, 0.25, 0.3485], ["La", "2e", 0.5942, 0.25, 0.3496], ["La", "2e", 0.7397, 0.25, 0.9705], ["Ni", "2e", 0.2067, 0.25, 0.7931]], "relaxed_in": "r²SCAN", "starting_structure": "a calculated one from the Alexandria database"}, "values": {"plasma_frequency_eV": 2.75, "rms_fermi_velocity_1e5_m_per_s": 2.81, "resistivity_times_mean_free_path_1e-16_ohm_m2": 19.5, "lowest_plasma_frequency_eV": 2.33, "highest_plasma_frequency_eV": 3.4, "resistivity_times_mean_free_path_along_best_axis_1e-16_ohm_m2": 13.6, "resistivity_times_mean_free_path_along_worst_axis_1e-16_ohm_m2": 25.6, "spin_polarisation_of_current_percent": 12}, "ground_state": {"method": "r²SCAN", "program": "dft", "energy_above_hull_meV_per_atom": 28, "magnetic_order": "ferromagnetic", "kind_of_order_is_decided_in_this_method": false}, "notes_on_the_results": {"notes": ["The plasma frequency is 3.40 eV along b, 2.40 at 2° from [101] and 2.33 at 13° from [10−1], with a root mean square of 2.75.", "The resistivity times λ is 13.6 × 10⁻¹⁶ Ω m² along b, 24.2 at 11° from [101] and 25.6 along [10−1], with a harmonic mean of 19.5.", "The mean plasma frequency is 2.06 eV for the majority spin and 1.83 eV for the minority spin, which add in squares. In these sums the two spins have 0.64 and 0.50 states per eV and atom, with root-mean-square velocities of 2.80 and 2.82 × 10⁵ m/s. With one relaxation time, the current's spin polarisation is 12%, in favour of the majority spin.", "The remaining notes are on the crystal's structure and ground state.", "The crystal lies 28 meV per atom above another structure of this formula, one from the Materials Project in space group Pnma.", "The magnetic order is undecided, since a rougher run with opposed spins, which are slight within the atomic spheres, ended near or below parallel spins and wasn't followed up. DFT often gives a metal weak moments that the real one lacks, so this one's may not be real."]}, "run_times": {"this_property": ["r²SCAN single point with band energies, 16 runs (8 atoms, 360 k-points, spin-polarised): from 54 s (bands at 544 k-points) to 2.9 min (bands at 768 k-points) on 16 vCPUs, summing to 28 min.", "BoltzTraP2, band interpolation and Boltzmann transport, 4 runs (8 atoms): from 3 s (15 bands, 95 irreducible k-points) to 16 s (16 bands, 1,632 irreducible k-points) on 4 vCPUs (AMD EPYC), summing to 27 s.", "BoltzTraP2, band interpolation and Boltzmann transport (8 atoms, 16 bands, 4,607 irreducible k-points): 49 s on 32 vCPUs (AMD EPYC).", "Together these used 8.1 vCPU-hours."]}}